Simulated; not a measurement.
{"series": "on α-cristobalite SiO₂(101) with 4.9 single silanols per nm²: first SbL₃ binds at O–H and loses L as HL; and in this step H₂S replaces the grafted group's L with SH, releasing HL", "what_changes": "the ligand L", "about": "These values are gathered from the members' own records, and the series may have further members that aren't given here. A pair of members is compared in the methods that have both. The methods disagree on it if two put it in opposite orders, each by more than any stated margin, and it's otherwise too close to tell if one is within that margin. Signs are counted likewise. A percentage is null where the mean size is within the margin. Agreement between methods doesn't show that they're right.", "quantities": [{"quantity": "the barrier from the lowest earlier minimum on the surface to the saddle, in eV", "methods_and_checks": ["Plane-wave PAW DFT on slabs in the DFT code, with no zero-point terms. A learned potential proposed the structures, r²SCAN+rVV10 converged them, and any other method is a single point on those. This sort of step missed our check against measurements. Against 4 measured apparent activation energies, of silanes with silica's OH and of water with Al–CH₃, with zero-point terms added, r²SCAN+rVV10 was off by 0.27 eV on average (31% of their mean size), and too low in 2. On the same structures the error was 0.26 eV (30%) in HSE06-D3(BJ), 0.28 eV (33%) in rev-vdW-DF2, 0.48 eV (56%) in RPBE. Of 5 differences over 0.3 eV between those cases, r²SCAN+rVV10 had the right sign in 3, and was off by 0.45 eV (55%) on average. One reference was measured in supercritical CO₂, and one is our slope through two measured rates. No barrier of a metal precursor, or on a nitride, was checked. As a rough test of energies, one molecule's ligand exchanges in r²SCAN+rVV10 released this share of a whole cycle's measured heat, which includes the film's condensation: 72% for Al₂O₃. RPBE has no dispersion term, so can put a state that dispersion binds, as it does a large adsorbed molecule, far too high. The methods' agreement is therefore also counted without it. A value “on a cluster” is a hybrid's on the slab, corrected to the named method on a cluster that is cut from it, and so isn't independent of that hybrid's."], "members": [{"member": "Cl", "note": "Its own record lists a doubt.", "r²SCAN+rVV10": 0.66, "CCSD(T) on a cluster": 0.94, "HSE06-D3(BJ)": 0.69, "rev-vdW-DF2": 0.61, "RPBE": 0.76, "ωB97M-V": 0.91}, {"member": "NMe₂", "r²SCAN+rVV10": 0.3, "CCSD(T) on a cluster": 0.41, "HSE06-D3(BJ)": 0.4, "rev-vdW-DF2": 0.31, "RPBE": 0.38, "ωB97M-V": 0.45}, {"member": "OEt", "r²SCAN+rVV10": 0.39, "CCSD(T) on a cluster": 0.57, "HSE06-D3(BJ)": 0.43, "rev-vdW-DF2": 0.41, "RPBE": 0.46, "ωB97M-V": 0.54}], "agreement": {"margin": 0.03, "all methods but CCSD(T) on a cluster and RPBE": {"on_each_member's_sign": {"agree": 3, "disagree": 0}, "on_each_pair's_order": {"agree": 2, "disagree": 0, "too_close_to_tell": 1}}, "all methods": {"on_each_member's_sign": {"agree": 3, "disagree": 0}, "on_each_pair's_order": {"agree": 2, "disagree": 0, "too_close_to_tell": 1}}, "HSE06-D3(BJ) against r²SCAN+rVV10": {"on_each_member's_sign": {"agree": 3, "disagree": 0}, "on_each_pair's_order": {"agree": 2, "disagree": 0, "too_close_to_tell": 1}, "mean_difference": 0.0567, "mean_absolute_difference_as_percent_of_the_mean_size": 12.6, "mean_absolute_difference_in_changes_between_members_as_percent_of_their_mean_size": 19.4}, "rev-vdW-DF2 against r²SCAN+rVV10": {"on_each_member's_sign": {"agree": 3, "disagree": 0}, "on_each_pair's_order": {"agree": 3, "disagree": 0}, "mean_difference": -0.00667, "mean_absolute_difference_as_percent_of_the_mean_size": 5.9, "mean_absolute_difference_in_changes_between_members_as_percent_of_their_mean_size": 19.4}, "ωB97M-V against r²SCAN+rVV10": {"on_each_member's_sign": {"agree": 3, "disagree": 0}, "on_each_pair's_order": {"agree": 3, "disagree": 0}, "mean_difference": 0.183, "mean_absolute_difference_as_percent_of_the_mean_size": 40.7, "mean_absolute_difference_in_changes_between_members_as_percent_of_their_mean_size": 27.8}, "CCSD(T) on a cluster against r²SCAN+rVV10": {"on_each_member's_sign": {"agree": 3, "disagree": 0}, "on_each_pair's_order": {"agree": 3, "disagree": 0}, "mean_difference": 0.19, "mean_absolute_difference_as_percent_of_the_mean_size": 42.2, "mean_absolute_difference_in_changes_between_members_as_percent_of_their_mean_size": 47.2}, "RPBE against r²SCAN+rVV10": {"on_each_member's_sign": {"agree": 3, "disagree": 0}, "on_each_pair's_order": {"agree": 3, "disagree": 0}, "mean_difference": 0.0833, "mean_absolute_difference_as_percent_of_the_mean_size": 18.5, "mean_absolute_difference_in_changes_between_members_as_percent_of_their_mean_size": 8.3}}}, {"quantity": "the largest rise on the whole way from the reactants to the products, any desorption included, in eV", "methods_and_checks": ["Plane-wave PAW DFT on slabs in the DFT code, with no zero-point terms. A learned potential proposed the structures, r²SCAN+rVV10 converged them, and any other method is a single point on those. This sort of step missed our check against measurements. Against 4 measured apparent activation energies, of silanes with silica's OH and of water with Al–CH₃, with zero-point terms added, r²SCAN+rVV10 was off by 0.27 eV on average (31% of their mean size), and too low in 2. On the same structures the error was 0.26 eV (30%) in HSE06-D3(BJ), 0.28 eV (33%) in rev-vdW-DF2, 0.48 eV (56%) in RPBE. Of 5 differences over 0.3 eV between those cases, r²SCAN+rVV10 had the right sign in 3, and was off by 0.45 eV (55%) on average. One reference was measured in supercritical CO₂, and one is our slope through two measured rates. No barrier of a metal precursor, or on a nitride, was checked. As a rough test of energies, one molecule's ligand exchanges in r²SCAN+rVV10 released this share of a whole cycle's measured heat, which includes the film's condensation: 72% for Al₂O₃. RPBE has no dispersion term, so can put a state that dispersion binds, as it does a large adsorbed molecule, far too high. The methods' agreement is therefore also counted without it. A value “on a cluster” is a hybrid's on the slab, corrected to the named method on a cluster that is cut from it, and so isn't independent of that hybrid's."], "members": [{"member": "Cl", "note": "Its own record lists a doubt.", "r²SCAN+rVV10": 0.79, "CCSD(T) on a cluster": 0.94, "HSE06-D3(BJ)": 0.77, "rev-vdW-DF2": 0.74, "RPBE": 0.76, "ωB97M-V": 0.91}, {"member": "NMe₂", "r²SCAN+rVV10": 0.47, "CCSD(T) on a cluster": 0.41, "HSE06-D3(BJ)": 0.4, "rev-vdW-DF2": 0.42, "RPBE": 0.38, "ωB97M-V": 0.45}, {"member": "OEt", "r²SCAN+rVV10": 0.47, "CCSD(T) on a cluster": 0.57, "HSE06-D3(BJ)": 0.43, "rev-vdW-DF2": 0.41, "RPBE": 0.48, "ωB97M-V": 0.54}], "agreement": {"margin": 0.03, "all methods but CCSD(T) on a cluster and RPBE": {"on_each_member's_sign": {"agree": 3, "disagree": 0}, "on_each_pair's_order": {"agree": 2, "disagree": 0, "too_close_to_tell": 1}}, "all methods": {"on_each_member's_sign": {"agree": 3, "disagree": 0}, "on_each_pair's_order": {"agree": 2, "disagree": 0, "too_close_to_tell": 1}}, "HSE06-D3(BJ) against r²SCAN+rVV10": {"on_each_member's_sign": {"agree": 3, "disagree": 0}, "on_each_pair's_order": {"agree": 2, "disagree": 0, "too_close_to_tell": 1}, "mean_difference": -0.0433, "mean_absolute_difference_as_percent_of_the_mean_size": 7.5, "mean_absolute_difference_in_changes_between_members_as_percent_of_their_mean_size": 15.6}, "rev-vdW-DF2 against r²SCAN+rVV10": {"on_each_member's_sign": {"agree": 3, "disagree": 0}, "on_each_pair's_order": {"agree": 2, "disagree": 0, "too_close_to_tell": 1}, "mean_difference": -0.0533, "mean_absolute_difference_as_percent_of_the_mean_size": 9.2, "mean_absolute_difference_in_changes_between_members_as_percent_of_their_mean_size": 3.1}, "ωB97M-V against r²SCAN+rVV10": {"on_each_member's_sign": {"agree": 3, "disagree": 0}, "on_each_pair's_order": {"agree": 2, "disagree": 0, "too_close_to_tell": 1}, "mean_difference": 0.0567, "mean_absolute_difference_as_percent_of_the_mean_size": 12.1, "mean_absolute_difference_in_changes_between_members_as_percent_of_their_mean_size": 43.7}, "CCSD(T) on a cluster against r²SCAN+rVV10": {"on_each_member's_sign": {"agree": 3, "disagree": 0}, "on_each_pair's_order": {"agree": 2, "disagree": 0, "too_close_to_tell": 1}, "mean_difference": 0.0633, "mean_absolute_difference_as_percent_of_the_mean_size": 17.9, "mean_absolute_difference_in_changes_between_members_as_percent_of_their_mean_size": 65.6}, "RPBE against r²SCAN+rVV10": {"on_each_member's_sign": {"agree": 3, "disagree": 0}, "on_each_pair's_order": {"agree": 2, "disagree": 0, "too_close_to_tell": 1}, "mean_difference": -0.0367, "mean_absolute_difference_as_percent_of_the_mean_size": 7.5, "mean_absolute_difference_in_changes_between_members_as_percent_of_their_mean_size": 31.2}}}, {"quantity": "the saddle's energy from the gas, in eV", "methods_and_checks": ["Plane-wave PAW DFT on slabs in the DFT code, with no zero-point terms. A learned potential proposed the structures, r²SCAN+rVV10 converged them, and any other method is a single point on those. This sort of step missed our check against measurements. Against 4 measured apparent activation energies, of silanes with silica's OH and of water with Al–CH₃, with zero-point terms added, r²SCAN+rVV10 was off by 0.27 eV on average (31% of their mean size), and too low in 2. On the same structures the error was 0.26 eV (30%) in HSE06-D3(BJ), 0.28 eV (33%) in rev-vdW-DF2, 0.48 eV (56%) in RPBE. Of 5 differences over 0.3 eV between those cases, r²SCAN+rVV10 had the right sign in 3, and was off by 0.45 eV (55%) on average. One reference was measured in supercritical CO₂, and one is our slope through two measured rates. No barrier of a metal precursor, or on a nitride, was checked. As a rough test of energies, one molecule's ligand exchanges in r²SCAN+rVV10 released this share of a whole cycle's measured heat, which includes the film's condensation: 72% for Al₂O₃. RPBE has no dispersion term, so can put a state that dispersion binds, as it does a large adsorbed molecule, far too high. The methods' agreement is therefore also counted without it. A value “on a cluster” is a hybrid's on the slab, corrected to the named method on a cluster that is cut from it, and so isn't independent of that hybrid's."], "members": [{"member": "Cl", "note": "Its own record lists a doubt.", "r²SCAN+rVV10": 0.19, "CCSD(T) on a cluster": 0.5, "HSE06-D3(BJ)": 0.2, "rev-vdW-DF2": 0.17, "RPBE": 0.68, "ωB97M-V": 0.48}, {"member": "NMe₂", "r²SCAN+rVV10": -0.15, "CCSD(T) on a cluster": 0.03, "HSE06-D3(BJ)": -0.09, "rev-vdW-DF2": -0.12, "RPBE": 0.3, "ωB97M-V": 0.06}, {"member": "OEt", "r²SCAN+rVV10": -0.05, "CCSD(T) on a cluster": 0.16, "HSE06-D3(BJ)": -0.04, "rev-vdW-DF2": 0.02, "RPBE": 0.48, "ωB97M-V": 0.13}], "agreement": {"margin": 0.03, "all methods but CCSD(T) on a cluster and RPBE": {"on_each_member's_sign": {"agree": 1, "disagree": 2}, "on_each_pair's_order": {"agree": 3, "disagree": 0}}, "all methods": {"on_each_member's_sign": {"agree": 1, "disagree": 2}, "on_each_pair's_order": {"agree": 3, "disagree": 0}}, "HSE06-D3(BJ) against r²SCAN+rVV10": {"on_each_member's_sign": {"agree": 3, "disagree": 0}, "on_each_pair's_order": {"agree": 3, "disagree": 0}, "mean_difference": 0.0267, "mean_absolute_difference_as_percent_of_the_mean_size": 20.5, "mean_absolute_difference_in_changes_between_members_as_percent_of_their_mean_size": 14.7}, "rev-vdW-DF2 against r²SCAN+rVV10": {"on_each_member's_sign": {"agree": 2, "disagree": 0, "too_close_to_tell": 1}, "on_each_pair's_order": {"agree": 3, "disagree": 0}, "mean_difference": 0.0267, "mean_absolute_difference_as_percent_of_the_mean_size": 30.8, "mean_absolute_difference_in_changes_between_members_as_percent_of_their_mean_size": 26.5}, "ωB97M-V against r²SCAN+rVV10": {"on_each_member's_sign": {"agree": 1, "disagree": 2}, "on_each_pair's_order": {"agree": 3, "disagree": 0}, "mean_difference": 0.227, "mean_absolute_difference_as_percent_of_the_mean_size": 174.4, "mean_absolute_difference_in_changes_between_members_as_percent_of_their_mean_size": 32.4}, "CCSD(T) on a cluster against r²SCAN+rVV10": {"on_each_member's_sign": {"agree": 1, "disagree": 1, "too_close_to_tell": 1}, "on_each_pair's_order": {"agree": 3, "disagree": 0}, "mean_difference": 0.233, "mean_absolute_difference_as_percent_of_the_mean_size": 179.5, "mean_absolute_difference_in_changes_between_members_as_percent_of_their_mean_size": 38.2}, "RPBE against r²SCAN+rVV10": {"on_each_member's_sign": {"agree": 1, "disagree": 2}, "on_each_pair's_order": {"agree": 3, "disagree": 0}, "mean_difference": 0.49, "mean_absolute_difference_as_percent_of_the_mean_size": 376.9, "mean_absolute_difference_in_changes_between_members_as_percent_of_their_mean_size": 23.5}}}, {"quantity": "the adsorption energy, in eV", "methods_and_checks": ["Plane-wave PAW DFT on slabs in the DFT code, with no zero-point terms. A learned potential proposed the structures, r²SCAN+rVV10 converged them, and any other method is a single point on those. This sort of step missed our check against measurements. Against 4 measured apparent activation energies, of silanes with silica's OH and of water with Al–CH₃, with zero-point terms added, r²SCAN+rVV10 was off by 0.27 eV on average (31% of their mean size), and too low in 2. On the same structures the error was 0.26 eV (30%) in HSE06-D3(BJ), 0.28 eV (33%) in rev-vdW-DF2, 0.48 eV (56%) in RPBE. Of 5 differences over 0.3 eV between those cases, r²SCAN+rVV10 had the right sign in 3, and was off by 0.45 eV (55%) on average. One reference was measured in supercritical CO₂, and one is our slope through two measured rates. No barrier of a metal precursor, or on a nitride, was checked. As a rough test of energies, one molecule's ligand exchanges in r²SCAN+rVV10 released this share of a whole cycle's measured heat, which includes the film's condensation: 72% for Al₂O₃. RPBE has no dispersion term, so can put a state that dispersion binds, as it does a large adsorbed molecule, far too high. The methods' agreement is therefore also counted without it. A value “on a cluster” is a hybrid's on the slab, corrected to the named method on a cluster that is cut from it, and so isn't independent of that hybrid's."], "members": [{"member": "Cl", "note": "Its own record lists a doubt.", "r²SCAN+rVV10": -0.46, "CCSD(T) on a cluster": -0.44, "HSE06-D3(BJ)": -0.5, "rev-vdW-DF2": -0.44, "RPBE": -0.08, "ωB97M-V": -0.44}, {"member": "NMe₂", "r²SCAN+rVV10": -0.45, "CCSD(T) on a cluster": -0.39, "HSE06-D3(BJ)": -0.49, "rev-vdW-DF2": -0.43, "RPBE": -0.08, "ωB97M-V": -0.39}, {"member": "OEt", "r²SCAN+rVV10": -0.44, "CCSD(T) on a cluster": -0.41, "HSE06-D3(BJ)": -0.47, "rev-vdW-DF2": -0.38, "RPBE": 0.02, "ωB97M-V": -0.41}], "agreement": {"margin": 0.03, "all methods but CCSD(T) on a cluster and RPBE": {"on_each_member's_sign": {"agree": 3, "disagree": 0}, "on_each_pair's_order": {"agree": 0, "disagree": 0, "too_close_to_tell": 3}}, "all methods": {"on_each_member's_sign": {"agree": 2, "disagree": 0, "too_close_to_tell": 1}, "on_each_pair's_order": {"agree": 0, "disagree": 0, "too_close_to_tell": 3}}, "HSE06-D3(BJ) against r²SCAN+rVV10": {"on_each_member's_sign": {"agree": 3, "disagree": 0}, "on_each_pair's_order": {"agree": 0, "disagree": 0, "too_close_to_tell": 3}, "mean_difference": -0.0367, "mean_absolute_difference_as_percent_of_the_mean_size": 8.1, "mean_absolute_difference_in_changes_between_members_as_percent_of_their_mean_size": null}, "rev-vdW-DF2 against r²SCAN+rVV10": {"on_each_member's_sign": {"agree": 3, "disagree": 0}, "on_each_pair's_order": {"agree": 0, "disagree": 0, "too_close_to_tell": 3}, "mean_difference": 0.0333, "mean_absolute_difference_as_percent_of_the_mean_size": 7.4, "mean_absolute_difference_in_changes_between_members_as_percent_of_their_mean_size": null}, "ωB97M-V against r²SCAN+rVV10": {"on_each_member's_sign": {"agree": 3, "disagree": 0}, "on_each_pair's_order": {"agree": 0, "disagree": 0, "too_close_to_tell": 3}, "mean_difference": 0.0367, "mean_absolute_difference_as_percent_of_the_mean_size": 8.1, "mean_absolute_difference_in_changes_between_members_as_percent_of_their_mean_size": null}, "CCSD(T) on a cluster against r²SCAN+rVV10": {"on_each_member's_sign": {"agree": 3, "disagree": 0}, "on_each_pair's_order": {"agree": 0, "disagree": 0, "too_close_to_tell": 3}, "mean_difference": 0.0367, "mean_absolute_difference_as_percent_of_the_mean_size": 8.1, "mean_absolute_difference_in_changes_between_members_as_percent_of_their_mean_size": null}, "RPBE against r²SCAN+rVV10": {"on_each_member's_sign": {"agree": 2, "disagree": 0, "too_close_to_tell": 1}, "on_each_pair's_order": {"agree": 0, "disagree": 0, "too_close_to_tell": 3}, "mean_difference": 0.403, "mean_absolute_difference_as_percent_of_the_mean_size": 89.6, "mean_absolute_difference_in_changes_between_members_as_percent_of_their_mean_size": null}}}, {"quantity": "the reaction energy, in eV", "methods_and_checks": ["Plane-wave PAW DFT on slabs in the DFT code, with no zero-point terms. A learned potential proposed the structures, r²SCAN+rVV10 converged them, and any other method is a single point on those. This sort of step missed our check against measurements. Against 4 measured apparent activation energies, of silanes with silica's OH and of water with Al–CH₃, with zero-point terms added, r²SCAN+rVV10 was off by 0.27 eV on average (31% of their mean size), and too low in 2. On the same structures the error was 0.26 eV (30%) in HSE06-D3(BJ), 0.28 eV (33%) in rev-vdW-DF2, 0.48 eV (56%) in RPBE. Of 5 differences over 0.3 eV between those cases, r²SCAN+rVV10 had the right sign in 3, and was off by 0.45 eV (55%) on average. One reference was measured in supercritical CO₂, and one is our slope through two measured rates. No barrier of a metal precursor, or on a nitride, was checked. As a rough test of energies, one molecule's ligand exchanges in r²SCAN+rVV10 released this share of a whole cycle's measured heat, which includes the film's condensation: 72% for Al₂O₃. RPBE has no dispersion term, so can put a state that dispersion binds, as it does a large adsorbed molecule, far too high. The methods' agreement is therefore also counted without it. A value “on a cluster” is a hybrid's on the slab, corrected to the named method on a cluster that is cut from it, and so isn't independent of that hybrid's."], "members": [{"member": "Cl", "note": "Its own record lists a doubt.", "r²SCAN+rVV10": 0.24, "HSE06-D3(BJ)": 0.18, "rev-vdW-DF2": 0.19, "RPBE": 0.19, "ωB97M-V": 0.27}, {"member": "NMe₂", "r²SCAN+rVV10": -0.4, "CCSD(T) on a cluster": -0.35, "HSE06-D3(BJ)": -0.49, "rev-vdW-DF2": -0.41, "RPBE": -0.86, "ωB97M-V": -0.38}, {"member": "OEt", "r²SCAN+rVV10": 0.03, "CCSD(T) on a cluster": 0.11, "HSE06-D3(BJ)": -0.07, "rev-vdW-DF2": 0.01, "RPBE": -0.29, "ωB97M-V": 0.08}], "agreement": {"margin": 0.03, "all methods but RPBE and CCSD(T) on a cluster": {"on_each_member's_sign": {"agree": 2, "disagree": 1}, "on_each_pair's_order": {"agree": 3, "disagree": 0}}, "all methods": {"on_each_member's_sign": {"agree": 2, "disagree": 1}, "on_each_pair's_order": {"agree": 3, "disagree": 0}}, "HSE06-D3(BJ) against r²SCAN+rVV10": {"on_each_member's_sign": {"agree": 2, "disagree": 0, "too_close_to_tell": 1}, "on_each_pair's_order": {"agree": 3, "disagree": 0}, "mean_difference": -0.0833, "mean_absolute_difference_as_percent_of_the_mean_size": 37.3, "mean_absolute_difference_in_changes_between_members_as_percent_of_their_mean_size": 6.2}, "rev-vdW-DF2 against r²SCAN+rVV10": {"on_each_member's_sign": {"agree": 2, "disagree": 0, "too_close_to_tell": 1}, "on_each_pair's_order": {"agree": 3, "disagree": 0}, "mean_difference": -0.0267, "mean_absolute_difference_as_percent_of_the_mean_size": 11.9, "mean_absolute_difference_in_changes_between_members_as_percent_of_their_mean_size": 6.3}, "ωB97M-V against r²SCAN+rVV10": {"on_each_member's_sign": {"agree": 2, "disagree": 0, "too_close_to_tell": 1}, "on_each_pair's_order": {"agree": 3, "disagree": 0}, "mean_difference": 0.0333, "mean_absolute_difference_as_percent_of_the_mean_size": 14.9, "mean_absolute_difference_in_changes_between_members_as_percent_of_their_mean_size": 4.7}, "RPBE against r²SCAN+rVV10": {"on_each_member's_sign": {"agree": 2, "disagree": 0, "too_close_to_tell": 1}, "on_each_pair's_order": {"agree": 3, "disagree": 0}, "mean_difference": -0.277, "mean_absolute_difference_as_percent_of_the_mean_size": 123.9, "mean_absolute_difference_in_changes_between_members_as_percent_of_their_mean_size": 64.1}, "CCSD(T) on a cluster against r²SCAN+rVV10": {"on_each_member's_sign": {"agree": 1, "disagree": 0, "too_close_to_tell": 1}, "on_each_pair's_order": {"agree": 1, "disagree": 0}, "mean_difference": 0.065, "mean_absolute_difference_as_percent_of_the_mean_size": 30.2, "mean_absolute_difference_in_changes_between_members_as_percent_of_their_mean_size": 7.0}}}]}